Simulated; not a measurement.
{"formula": "SrAg2GeSe4", "space_group": "I222", "property": "refractive index and optical absorption", "method": {"name": "r²SCAN+rVV10 by independent particles, moved to HSE06's gap, without excitons, local fields, phonons or spin–orbit coupling", "program": "dft", "known_error": "In our tests on 54 crystals with direct gaps over 1.2 eV, it missed the refractive index measured below the gap by 3% on average, while Abbe numbers were about a quarter too high, and absorption near the edge was often only half the measured."}, "notes": ["The onsets share the error of HSE06's gap. In our tests on 80 compounds of Cu or Ag, HSE06 missed the measured gap by 0.35 eV on average, and was usually too narrow.", "Coordinates of k are in the reciprocal axes of the conventional cell.", "The remaining notes are on the crystal's structure and ground state.", "r²SCAN+rVV10 puts Cu's and Ag's filled d levels too high, so such a compound's gap is typically 0.6 to 1.1 eV too narrow, and can close."], "caution": "Some of these results are doubtful; see the notes after them.", "structure": {"cell": {"a": 7.098, "b": 7.181, "c": 7.883}, "sites": [["Ag", "4i", 0, 0, 0.3111], ["Sr", "2b", 0.5, 0, 0], ["Ge", "2d", 0, 0.5, 0], ["Se", "8k", 0.1927, 0.3061, 0.1685]], "relaxed_in": "r²SCAN+rVV10", "starting_structure": "a calculated one, made by putting other elements into a structure from the Materials Project or the Crystallography Open Database and relaxing it with the learned potential PET-OMat"}, "values": {"refractive_index_at_long_wavelengths": 2.7, "electronic_permittivity": 7.29, "refractive_index_at_589_nm": 3.0, "refractive_index_at_589_nm_by_polarisation": {"along a": 3.11, "along b": 3.11, "along c": 2.77}, "birefringence_at_long_wavelengths": 0.248, "birefringence_at_589_nm": 0.336, "abbe_number": null, "onset_of_direct_absorption_at_1_per_μm_eV": 1.96, "onset_above_band_gap_eV": 1.22, "onset_of_direct_absorption_at_10_per_μm_eV": 2.79, "direct_absorption_at_589_nm_per_μm": 1.4, "efficiency_of_an_ideal_solar_cell_0.5_μm_thick_by_direct_absorption_percent": 10.2}, "ground_state": {"method": "r²SCAN+rVV10", "program": "dft", "energy_above_hull_meV_per_atom": 0, "magnetic_order": "none"}, "notes_on_the_results": {"notes": ["Every transition is moved up by 0.53 eV, which makes the least direct gap 0.77 eV, as in HSE06. The band gap in HSE06 is 0.73 eV, and without phonons nothing is absorbed between the two.", "The transition across r²SCAN+rVV10's least direct gap, at the zone-boundary point k = (0, 0, 1), is weak: its Kane energy 2|p|²/m is 0.03 eV, as a mean over polarisations (0.00 along a, 0.00 along b and 0.10 along c). The first transition at that point whose mean Kane energy is 1 eV or more lies 2.13 eV higher.", "Direct absorption that is under 1 per μm, but can still matter in a thick piece, begins at the least direct gap of 0.77 eV.", "Some polarisation reaches 1 per μm at 1.59 eV, and at 2.27 eV all of them do, a spread of 0.68 eV. By axis, it is first reached at 1.59 eV along a, 2.19 eV along b and 2.27 eV along c.", "Up to 8 eV, the mean ε₂, smoothed, has peaks of 7.7 at 3.4 eV, 8.6 at 4.5 eV and 9.1 at 6.2 eV.", "Light of 589 nm lies above the direct gap, so the index there is the real part of a complex one, which we haven't tested and which can change fast with the wavelength. The mean index rises by 0.2921 from 656 to 486 nm, for an Abbe number of 6.9, which doesn't count, since the crystal absorbs at or near those wavelengths.", "Sunlight (AM1.5G) offers 58.7 mA/cm² above the band gap of 0.73 eV, of which a film 500 nm thick on a mirror, with no reflection at its front, absorbs 25.6. With only the radiative loss of a perfect absorber with that gap, a film's efficiency would be 10.2%. That is as uncertain as the absorption near the edge.", "The shift exceeds the gap that it corrects, so the strength of the absorption near the edge is uncertain."]}, "run_times": {"this_property": ["HSE06 single point with band energies, 2 runs (8 atoms, 96 k-points): 38 s (bands at 1 k-point) and 62 s (bands at 5 k-points) on 16 vCPUs (AMD EPYC).", "HSE06 single point (8 atoms, 96 k-points): 21 min on 16 vCPUs (AMD EPYC).", "r²SCAN+rVV10 single point with independent-particle optics, 2 runs (8 atoms, 192 k-points): 32 s (1 k-point for the optics, 16 empty bands) and 8.6 min (43 empty bands) on 4 vCPUs (AMD EPYC).", "Together these used 6.7 vCPU-hours."]}}